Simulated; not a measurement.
{"material": "amorphous Ge₀.₈Si₀.₂O₂ on GaN", "family": "amorphous insulators on GaN and silicon carbide", "design": {"channel": "GaN", "host": "Ge", "guest": "Si", "share": 0.2, "nitrogen": 0}, "what": "one periodic stack of amorphous Ge₀.₈Si₀.₂O₂ and GaN(0001), with two interfaces", "formula": "Ga120Ge32H18N120O89Si8", "method": "Quenched from the melt with the learned potential PET-MAD, and partly relaxed in r²SCAN with the channel's inner planes held. The barriers use this stack's line-up, HSE06 edges for the channel, and dielectric-dependent PBE0 edges for the vibrating glass. The channel is two mirrored halves, whose backs are capped with hydrogen and face each other across a gap.", "check_against_measurements": {"summary": "Barriers for holes were compared with 18 photoemission values from three groups, mostly of simple oxides on GaN. A change of insulator within one group's values was 0.63 eV off, against 1.03 eV for predicting no change, but among the metal oxides alone it was hardly better than predicting no change. Barriers for electrons failed the same check (1.6 eV off, no better than no change), and oxynitrides, the interface's own dipole and the other properties are unchecked.", "properties": {"barrier for holes": {"bar": "missed, with an error in a change of 0.63 eV, where 0.5 was allowed and predicting no change gives 1.03", "least_change_taken_as_resolved": "0.65 eV"}}, "failed": {"barrier for electrons": "an error in a change of 1.63 eV, against a bar of 0.50 and 1.60 for predicting no change"}}, "known_limit": "Against 12 measured cases on GaN and SiC, ten of this method's conduction edges were within about 0.8 eV, as often high as low. MgO's was about 3 eV too low, and that of an oxide of Al and Ti 1.5 eV too high. So a change in the barrier for electrons between insulators was no better than predicting none.", "caveats": ["By our own rule, a cell is partly crystallised if its cations' strongest Bragg peak is over half a perfect crystal's. Glassy ones have 0.15 to 0.4 of it, and some lie between.", "The hybrid's gaps of these glasses can miss those of real films by about 2 eV either way. Silica's is 9.9 eV against a measured 8.9 (Afanas'ev and Stesmans, 2000), and MgO's barriers on GaN are 2.3 eV for holes and 0.1 for electrons, against a measured 1.2 and 2.8 (Supardan and colleagues, 2019)."], "quench_ps": 13.8, "partly_crystallised": false, "strongest_bragg_peak_of_the_cations": 0.251, "barriers_ev": {"electrons": 1.994, "holes": 1.988}, "r2scan_gap_at_one_k_point_ev": 2.416, "largest_force_left_ev_angstrom": 0.104, "structure_from_learned_potential": {"lattice_angstrom": [[9.567, 5.524, 0.0], [-9.567, 5.524, 0.0], [0.0, 0.0, 49.986]], "sites_fractional": [["Ga", 0.9994, 0.4939, 0.5625], ["Ga", 0.1666, 0.8319, 0.5594], ["Ga", 0.9911, 0.992, 0.5638], ["Ga", 0.1641, 0.3284, 0.5603], ["Ga", 0.3276, 0.6675, 0.5553], ["Ga", 0.3309, 0.1652, 0.5582], ["Ga", 0.4967, 0.5008, 0.5611], ["Ga", 0.6631, 0.8336, 0.5627], ["Ga", 0.4943, 0.0007, 0.56], ["Ga", 0.6608, 0.3298, 0.5621], ["Ga", 0.8284, 0.6611, 0.5626], ["Ga", 0.8296, 0.1625, 0.5633], ["N", 0.1587, 0.6601, 0.5469], ["N", 0.332, 0.0011, 0.5465], ["N", 0.1589, 0.1575, 0.5485], ["N", 0.3305, 0.5007, 0.5481], ["N", 0.4953, 0.834, 0.5481], ["N", 0.4975, 0.3343, 0.5477], ["N", 0.6648, 0.6687, 0.549], ["N", 0.8297, 0.9972, 0.549], ["N", 0.6655, 0.1671, 0.5485], ["N", 0.8318, 0.4943, 0.5496], ["N", 0.9962, 0.8282, 0.5497], ["N", 0.9961, 0.3263, 0.549], ["Ga", 0.1641, 0.6652, 0.5082], ["Ga", 0.3338, 0.0003, 0.5083], ["Ga", 0.1645, 0.1643, 0.5094], ["Ga", 0.3334, 0.499, 0.5087], ["Ga", 0.5013, 0.8348, 0.5087], ["Ga", 0.5006, 0.3338, 0.509], ["Ga", 0.667, 0.6676, 0.5099], ["Ga", 0.8334, 0.0002, 0.5102], ["Ga", 0.6678, 0.1678, 0.5097], ["Ga", 0.8332, 0.4991, 0.5102], ["Ga", 0.9988, 0.8329, 0.5101], ["Ga", 0.9986, 0.332, 0.5099], ["N", 0.0, 0.5, 0.4965], ["N", 0.1667, 0.8333, 0.4965], ["N", 0.0, 0.0, 0.4965], ["N", 0.1667, 0.3333, 0.4965], ["N", 0.3333, 0.6667, 0.4965], ["N", 0.3333, 0.1667, 0.4965], ["N", 0.5, 0.5, 0.4965], ["N", 0.6667, 0.8333, 0.4965], ["N", 0.5, 0.0, 0.4965], ["N", 0.6667, 0.3333, 0.4965], ["N", 0.8333, 0.6667, 0.4965], ["N", 0.8333, 0.1667, 0.4965], ["Ga", 0.0, 0.5, 0.4574], ["Ga", 0.1667, 0.8333, 0.4574], ["Ga", 0.0, 0.0, 0.4574], ["Ga", 0.1667, 0.3333, 0.4574], ["Ga", 0.3333, 0.6667, 0.4574], ["Ga", 0.3333, 0.1667, 0.4574], ["Ga", 0.5, 0.5, 0.4574], ["Ga", 0.6667, 0.8333, 0.4574], ["Ga", 0.5, 0.0, 0.4574], ["Ga", 0.6667, 0.3333, 0.4574], ["Ga", 0.8333, 0.6667, 0.4574], ["Ga", 0.8333, 0.1667, 0.4574], ["N", 0.1667, 0.6667, 0.4446], ["N", 0.3333, 1.0, 0.4446], ["N", 0.1667, 0.1667, 0.4446], ["N", 0.3333, 0.5, 0.4446], ["N", 0.5, 0.8333, 0.4446], ["N", 0.5, 0.3333, 0.4446], ["N", 0.6667, 0.6667, 0.4446], ["N", 0.8333, 1.0, 0.4446], ["N", 0.6667, 0.1667, 0.4446], ["N", 0.8333, 0.5, 0.4446], ["N", 0.0, 0.8333, 0.4446], ["N", 1.0, 0.3333, 0.4446], ["Ga", 0.1667, 0.6667, 0.4054], ["Ga", 0.3333, 1.0, 0.4054], ["Ga", 0.1667, 0.1667, 0.4054], ["Ga", 0.3333, 0.5, 0.4054], ["Ga", 0.5, 0.8333, 0.4054], ["Ga", 0.5, 0.3333, 0.4054], ["Ga", 0.6667, 0.6667, 0.4054], ["Ga", 0.8333, 1.0, 0.4054], ["Ga", 0.6667, 0.1667, 0.4054], ["Ga", 0.8333, 0.5, 0.4054], ["Ga", 0.0, 0.8333, 0.4054], ["Ga", 1.0, 0.3333, 0.4054], ["N", 0.0, 0.5, 0.3926], ["N", 0.1667, 0.8333, 0.3926], ["N", 0.0, 0.0, 0.3926], ["N", 0.1667, 0.3333, 0.3926], ["N", 0.3333, 0.6667, 0.3926], ["N", 0.3333, 0.1667, 0.3926], ["N", 0.5, 0.5, 0.3926], ["N", 0.6667, 0.8333, 0.3926], ["N", 0.5, 0.0, 0.3926], ["N", 0.6667, 0.3333, 0.3926], ["N", 0.8333, 0.6667, 0.3926], ["N", 0.8333, 0.1667, 0.3926], ["Ga", 0.0, 0.5, 0.3535], ["Ga", 0.1667, 0.8333, 0.3535], ["Ga", 0.0, 0.0, 0.3535], ["Ga", 0.1667, 0.3333, 0.3535], ["Ga", 0.3333, 0.6667, 0.3535], ["Ga", 0.3333, 0.1667, 0.3535], ["Ga", 0.5, 0.5, 0.3535], ["Ga", 0.6667, 0.8333, 0.3535], ["Ga", 0.5, 0.0, 0.3535], ["Ga", 0.6667, 0.3333, 0.3535], ["Ga", 0.8333, 0.6667, 0.3535], ["Ga", 0.8333, 0.1667, 0.3535], ["N", 0.1667, 0.6667, 0.3407], ["N", 0.3333, 1.0, 0.3407], ["N", 0.1667, 0.1667, 0.3407], ["N", 0.3333, 0.5, 0.3407], ["N", 0.5, 0.8333, 0.3407], ["N", 0.5, 0.3333, 0.3407], ["N", 0.6667, 0.6667, 0.3407], ["N", 0.8333, 1.0, 0.3407], ["N", 0.6667, 0.1667, 0.3407], ["N", 0.8333, 0.5, 0.3407], ["N", 0.0, 0.8333, 0.3407], ["N", 1.0, 0.3333, 0.3407], ["H", 0.3333, 1.0, 0.3203], ["H", 0.1667, 0.1667, 0.3203], ["H", 0.3333, 0.5, 0.3203], ["H", 0.5, 0.8333, 0.3203], ["H", 0.6667, 0.6667, 0.3203], ["H", 0.6667, 0.1667, 0.3203], ["H", 0.8333, 0.5, 0.3203], ["H", 0.0, 0.8333, 0.3203], ["H", 1.0, 0.3333, 0.3203], ["Ga", 0.003, 0.5016, 0.9995], ["Ga", 0.1669, 0.8289, 0.0026], ["Ga", 0.0036, 0.9972, 0.9991], ["Ga", 0.174, 0.3332, 0.0022], ["Ga", 0.3324, 0.6619, 0.0033], ["Ga", 0.3358, 0.1707, 0.999], ["Ga", 0.4988, 0.5009, 0.9989], ["Ga", 0.6646, 0.8365, 0.0003], ["Ga", 0.5076, 0.0068, 0.0037], ["Ga", 0.6704, 0.3312, 0.9983], ["Ga", 0.8287, 0.6671, 0.9984], ["Ga", 0.8376, 0.1751, 0.9989], ["N", 0.1669, 0.6657, 0.0139], ["N", 0.3341, 0.0011, 0.0125], ["N", 0.167, 0.1611, 0.0133], ["N", 0.3388, 0.5017, 0.015], ["N", 0.4982, 0.8322, 0.0137], ["N", 0.5027, 0.3351, 0.0111], ["N", 0.6648, 0.6695, 0.0127], ["N", 0.8365, 0.003, 0.0104], ["N", 0.6759, 0.1754, 0.0151], ["N", 0.8345, 0.5024, 0.0113], ["N", 0.999, 0.8293, 0.0126], ["N", 0.0084, 0.3381, 0.0133], ["Ga", 0.1659, 0.6657, 0.0527], ["Ga", 0.3333, 0.0008, 0.0521], ["Ga", 0.1668, 0.1655, 0.052], ["Ga", 0.3347, 0.4999, 0.053], ["Ga", 0.5002, 0.8328, 0.0526], ["Ga", 0.5008, 0.3338, 0.051], ["Ga", 0.6662, 0.6666, 0.0516], ["Ga", 0.8342, 0.0012, 0.051], ["Ga", 0.6693, 0.1694, 0.0528], ["Ga", 0.8332, 0.5003, 0.0509], ["Ga", 0.9988, 0.8324, 0.0518], ["Ga", 0.0011, 0.3342, 0.0519], ["N", 0.0, 0.5, 0.0648], ["N", 0.1667, 0.8333, 0.0648], ["N", 0.0, 0.0, 0.0648], ["N", 0.1667, 0.3333, 0.0648], ["N", 0.3333, 0.6667, 0.0648], ["N", 0.3333, 0.1667, 0.0648], ["N", 0.5, 0.5, 0.0648], ["N", 0.6667, 0.8333, 0.0648], ["N", 0.5, 0.0, 0.0648], ["N", 0.6667, 0.3333, 0.0648], ["N", 0.8333, 0.6667, 0.0648], ["N", 0.8333, 0.1667, 0.0648], ["Ga", 0.0, 0.5, 0.1039], ["Ga", 0.1667, 0.8333, 0.1039], ["Ga", 0.0, 0.0, 0.1039], ["Ga", 0.1667, 0.3333, 0.1039], ["Ga", 0.3333, 0.6667, 0.1039], ["Ga", 0.3333, 0.1667, 0.1039], ["Ga", 0.5, 0.5, 0.1039], ["Ga", 0.6667, 0.8333, 0.1039], ["Ga", 0.5, 0.0, 0.1039], ["Ga", 0.6667, 0.3333, 0.1039], ["Ga", 0.8333, 0.6667, 0.1039], ["Ga", 0.8333, 0.1667, 0.1039], ["N", 0.1667, 0.6667, 0.1167], ["N", 0.3333, 1.0, 0.1167], ["N", 0.1667, 0.1667, 0.1167], ["N", 0.3333, 0.5, 0.1167], ["N", 0.5, 0.8333, 0.1167], ["N", 0.5, 0.3333, 0.1167], ["N", 0.6667, 0.6667, 0.1167], ["N", 0.8333, 1.0, 0.1167], ["N", 0.6667, 0.1667, 0.1167], ["N", 0.8333, 0.5, 0.1167], ["N", 0.0, 0.8333, 0.1167], ["N", 1.0, 0.3333, 0.1167], ["Ga", 0.1667, 0.6667, 0.1559], ["Ga", 0.3333, 1.0, 0.1559], ["Ga", 0.1667, 0.1667, 0.1559], ["Ga", 0.3333, 0.5, 0.1559], ["Ga", 0.5, 0.8333, 0.1559], ["Ga", 0.5, 0.3333, 0.1559], ["Ga", 0.6667, 0.6667, 0.1559], ["Ga", 0.8333, 1.0, 0.1559], ["Ga", 0.6667, 0.1667, 0.1559], ["Ga", 0.8333, 0.5, 0.1559], ["Ga", 0.0, 0.8333, 0.1559], ["Ga", 1.0, 0.3333, 0.1559], ["N", 0.0, 0.5, 0.1687], ["N", 0.1667, 0.8333, 0.1687], ["N", 0.0, 0.0, 0.1687], ["N", 0.1667, 0.3333, 0.1687], ["N", 0.3333, 0.6667, 0.1687], ["N", 0.3333, 0.1667, 0.1687], ["N", 0.5, 0.5, 0.1687], ["N", 0.6667, 0.8333, 0.1687], ["N", 0.5, 0.0, 0.1687], ["N", 0.6667, 0.3333, 0.1687], ["N", 0.8333, 0.6667, 0.1687], ["N", 0.8333, 0.1667, 0.1687], ["Ga", 0.0, 0.5, 0.2078], ["Ga", 0.1667, 0.8333, 0.2078], ["Ga", 0.0, 0.0, 0.2078], ["Ga", 0.1667, 0.3333, 0.2078], ["Ga", 0.3333, 0.6667, 0.2078], ["Ga", 0.3333, 0.1667, 0.2078], ["Ga", 0.5, 0.5, 0.2078], ["Ga", 0.6667, 0.8333, 0.2078], ["Ga", 0.5, 0.0, 0.2078], ["Ga", 0.6667, 0.3333, 0.2078], ["Ga", 0.8333, 0.6667, 0.2078], ["Ga", 0.8333, 0.1667, 0.2078], ["N", 0.1667, 0.6667, 0.2206], ["N", 0.3333, 1.0, 0.2206], ["N", 0.1667, 0.1667, 0.2206], ["N", 0.3333, 0.5, 0.2206], ["N", 0.5, 0.8333, 0.2206], ["N", 0.5, 0.3333, 0.2206], ["N", 0.6667, 0.6667, 0.2206], ["N", 0.8333, 1.0, 0.2206], ["N", 0.6667, 0.1667, 0.2206], ["N", 0.8333, 0.5, 0.2206], ["N", 0.0, 0.8333, 0.2206], ["N", 1.0, 0.3333, 0.2206], ["H", 0.3333, 1.0, 0.241], ["H", 0.1667, 0.1667, 0.241], ["H", 0.3333, 0.5, 0.241], ["H", 0.5, 0.8333, 0.241], ["H", 0.6667, 0.6667, 0.241], ["H", 0.6667, 0.1667, 0.241], ["H", 0.8333, 0.5, 0.241], ["H", 0.0, 0.8333, 0.241], ["H", 1.0, 0.3333, 0.241], ["O", 0.8844, 0.2539, 0.8616], ["Ge", 0.6464, 0.4982, 0.6117], ["Ge", 0.1034, 0.515, 0.629], ["O", 0.9436, 0.9422, 0.663], ["Ge", 0.6583, 0.0017, 0.6122], ["Ge", 0.6897, 0.2322, 0.9348], ["O", 0.3456, 0.981, 0.6349], ["O", 0.4442, 0.1482, 0.7295], ["O", 0.1136, 0.2303, 0.6878], ["Ge", 0.1676, 0.9655, 0.9497], ["Si", 0.584, 0.6505, 0.8311], ["O", 0.7816, 0.9017, 0.7606], ["O", 0.2965, 0.6186, 0.9667], ["O", 0.8095, 0.1447, 0.6], ["O", 0.0483, 0.1677, 0.8962], ["O", 0.8592, 0.3508, 0.9227], ["O", 0.0731, 0.8335, 0.6277], ["O", 0.1839, 0.4201, 0.6412], ["O", 0.4905, 0.773, 0.8879], ["Ge", 0.2112, 0.4006, 0.6755], ["Ge", 0.572, 0.9336, 0.9447], ["O", 0.7802, 0.9615, 0.878], ["Ge", 0.929, 0.8971, 0.7483], ["Ge", 0.0175, 0.956, 0.6306], ["O", 0.8058, 0.6915, 0.9627], ["O", 0.247, 0.646, 0.862], ["O", 0.4122, 0.2958, 0.6379], ["O", 0.9917, 0.7371, 0.8049], ["O", 0.0317, 0.1351, 0.8436], ["O", 0.0356, 0.9837, 0.9628], ["Si", 0.5305, 0.118, 0.8137], ["O", 0.4608, 0.9522, 0.8202], ["O", 0.5513, 0.1301, 0.7814], ["O", 0.2169, 0.2426, 0.8085], ["Ge", 0.3155, 0.6174, 0.8924], ["O", 0.2074, 0.0294, 0.6898], ["Ge", 0.2327, 0.8877, 0.6961], ["O", 0.2688, 0.4442, 0.8796], ["O", 0.64, 0.8284, 0.9606], ["O", 0.186, 0.639, 0.9127], ["Ge", 0.5987, 0.2478, 0.7092], ["O", 0.2248, 0.6956, 0.6326], ["O", 0.9213, 0.4665, 0.8203], ["O", 0.7043, 0.7304, 0.914], ["Ge", 0.2728, 0.1534, 0.8305], ["O", 0.2913, 0.2033, 0.8646], ["O", 0.2652, 0.3377, 0.9708], ["Ge", 0.3674, 0.8274, 0.7953], ["O", 0.6779, 0.0702, 0.9233], ["O", 0.5754, 0.1939, 0.6459], ["O", 0.7539, 0.5049, 0.7819], ["O", 0.6511, 0.5301, 0.6461], ["O", 0.9743, 0.4794, 0.6536], ["O", 0.6961, 0.3297, 0.7382], ["O", 0.5898, 0.0396, 0.9714], ["Si", 0.2668, 0.5805, 0.8348], ["Ge", 0.0594, 0.0508, 0.6889], ["O", 0.6612, 0.792, 0.8127], ["Ge", 0.6542, 0.7884, 0.8852], ["O", 0.6586, 0.1527, 0.6916], ["O", 0.9432, 0.2291, 0.8058], ["O", 0.025, 0.5177, 0.9625], ["Ge", 0.4701, 0.1465, 0.6173], ["Ge", 0.9235, 0.5674, 0.7933], ["O", 0.6151, 0.9677, 0.6462], ["O", 0.3266, 0.2966, 0.9177], ["O", 0.0394, 0.4781, 0.5971], ["Ge", 0.5414, 0.047, 0.666], ["O", 0.1661, 0.8104, 0.9625], ["O", 0.4911, 0.3503, 0.7734], ["O", 0.5281, 0.044, 0.5969], ["Ge", 0.2966, 0.4609, 0.9461], ["O", 0.8864, 0.2349, 0.9644], ["Ge", 0.9231, 0.1227, 0.8706], ["O", 0.2441, 0.8341, 0.5909], ["Ge", 0.2255, 0.2767, 0.8876], ["Ge", 0.5413, 0.2404, 0.7582], ["O", 0.2542, 0.6643, 0.8091], ["Ge", 0.3823, 0.1781, 0.9259], ["Si", 0.0881, 0.2578, 0.8205], ["O", 0.1768, 0.8095, 0.728], ["O", 0.6601, 0.6832, 0.8599], ["Si", 0.1191, 0.8876, 0.7952], ["O", 0.235, 0.0095, 0.9173], ["O", 0.4997, 0.4951, 0.5975], ["O", 0.5131, 0.5372, 0.9616], ["O", 0.944, 0.5385, 0.7102], ["O", 0.8035, 0.6229, 0.5983], ["O", 0.396, 0.5821, 0.922], ["O", 0.1462, 0.1306, 0.6368], ["Ge", 0.2699, 0.2554, 0.6161], ["O", 0.3924, 0.465, 0.6783], ["O", 0.4885, 0.8181, 0.7731], ["Si", 0.9761, 0.3714, 0.9452], ["O", 0.02, 0.5804, 0.7644], ["O", 0.1657, 0.9778, 0.8227], ["O", 0.6798, 0.2021, 0.8277], ["O", 0.2518, 0.8793, 0.7824], ["O", 0.1745, 0.5153, 0.6932], ["O", 0.0615, 0.9551, 0.7728], ["Si", 0.2187, 0.8339, 0.6226], ["Ge", 0.5046, 0.4129, 0.6648], ["O", 0.5712, 0.3661, 0.6911], ["O", 0.9465, 0.959, 0.5997], ["O", 0.1519, 0.4171, 0.8305], ["O", 0.588, 0.6179, 0.7683], ["O", 0.6198, 0.326, 0.5998], ["O", 0.5444, 0.2174, 0.915], ["O", 0.3348, 0.1557, 0.5962], ["O", 0.4411, 0.189, 0.8234], ["O", 0.1218, 0.7463, 0.6758], ["O", 0.8909, 0.7274, 0.7395], ["Ge", 0.6294, 0.7875, 0.7781], ["O", 0.1191, 0.3831, 0.9342], ["Ge", 0.2366, 0.7059, 0.9443], ["Ge", 0.0087, 0.6653, 0.7356], ["Ge", 0.8592, 0.2908, 0.828], ["O", 0.2072, 0.3312, 0.5952], ["O", 0.3977, 0.8571, 0.9366], ["O", 0.3337, 0.1208, 0.9616], ["Si", 0.6072, 0.5021, 0.7851], ["Ge", 0.6618, 0.6828, 0.947], ["O", 0.6608, 0.3142, 0.9621], ["Ge", 0.0539, 0.5686, 0.6832], ["O", 0.4038, 0.9336, 0.6872], ["O", 0.6232, 0.8452, 0.5977], ["O", 0.4215, 0.5998, 0.8339], ["O", 0.5923, 0.5234, 0.8168], ["O", 0.9752, 0.0032, 0.72]]}, "structure_after_r2scan": {"lattice_angstrom": [[9.567, 5.524, 0.0], [-9.567, 5.524, 0.0], [0.0, 0.0, 49.986]], "sites_fractional": [["Ga", 0.0018, 0.4946, 0.5626], ["Ga", 0.1695, 0.8327, 0.5595], ["Ga", 0.9934, 0.9927, 0.5638], ["Ga", 0.1662, 0.3288, 0.5606], ["Ga", 0.3289, 0.668, 0.5561], ["Ga", 0.3332, 0.1659, 0.5584], ["Ga", 0.4981, 0.501, 0.5608], ["Ga", 0.665, 0.834, 0.5627], ["Ga", 0.4962, 0.0007, 0.5606], ["Ga", 0.6628, 0.3303, 0.5622], ["Ga", 0.8308, 0.662, 0.5623], ["Ga", 0.8318, 0.1633, 0.5631], ["N", 0.1604, 0.6607, 0.5469], ["N", 0.3347, 0.0021, 0.5466], ["N", 0.1612, 0.1583, 0.5486], ["N", 0.3317, 0.5012, 0.5482], ["N", 0.497, 0.8343, 0.5483], ["N", 0.4996, 0.3347, 0.5476], ["N", 0.6665, 0.6692, 0.5489], ["N", 0.8319, 0.9976, 0.549], ["N", 0.667, 0.1673, 0.5487], ["N", 0.8338, 0.4945, 0.5496], ["N", 0.9988, 0.829, 0.5497], ["N", 0.9986, 0.3271, 0.5491], ["Ga", 0.1644, 0.6653, 0.5084], ["Ga", 0.3342, 0.0005, 0.5084], ["Ga", 0.1648, 0.1645, 0.5095], ["Ga", 0.3334, 0.4992, 0.5088], ["Ga", 0.5012, 0.8348, 0.509], ["Ga", 0.5009, 0.3338, 0.5091], ["Ga", 0.6672, 0.6679, 0.5099], ["Ga", 0.8336, 0.0002, 0.5102], ["Ga", 0.6677, 0.1678, 0.5098], ["Ga", 0.8334, 0.499, 0.5102], ["Ga", 0.9992, 0.8331, 0.5101], ["Ga", 0.999, 0.332, 0.51], ["N", 0.0, 0.5, 0.4965], ["N", 0.1667, 0.8333, 0.4965], ["N", 0.0, 0.0, 0.4965], ["N", 0.1667, 0.3333, 0.4965], ["N", 0.3333, 0.6667, 0.4965], ["N", 0.3333, 0.1667, 0.4965], ["N", 0.5, 0.5, 0.4965], ["N", 0.6667, 0.8333, 0.4965], ["N", 0.5, 0.0, 0.4965], ["N", 0.6667, 0.3333, 0.4965], ["N", 0.8333, 0.6667, 0.4965], ["N", 0.8333, 0.1667, 0.4965], ["Ga", 0.0, 0.5, 0.4574], ["Ga", 0.1667, 0.8333, 0.4574], ["Ga", 0.0, 0.0, 0.4574], ["Ga", 0.1667, 0.3333, 0.4574], ["Ga", 0.3333, 0.6667, 0.4574], ["Ga", 0.3333, 0.1667, 0.4574], ["Ga", 0.5, 0.5, 0.4574], ["Ga", 0.6667, 0.8333, 0.4574], ["Ga", 0.5, 0.0, 0.4574], ["Ga", 0.6667, 0.3333, 0.4574], ["Ga", 0.8333, 0.6667, 0.4574], ["Ga", 0.8333, 0.1667, 0.4574], ["N", 0.1667, 0.6667, 0.4446], ["N", 0.3333, 1.0, 0.4446], ["N", 0.1667, 0.1667, 0.4446], ["N", 0.3333, 0.5, 0.4446], ["N", 0.5, 0.8333, 0.4446], ["N", 0.5, 0.3333, 0.4446], ["N", 0.6667, 0.6667, 0.4446], ["N", 0.8333, 1.0, 0.4446], ["N", 0.6667, 0.1667, 0.4446], ["N", 0.8333, 0.5, 0.4446], ["N", 0.0, 0.8333, 0.4446], ["N", 1.0, 0.3333, 0.4446], ["Ga", 0.1667, 0.6667, 0.4054], ["Ga", 0.3333, 1.0, 0.4054], ["Ga", 0.1667, 0.1667, 0.4054], ["Ga", 0.3333, 0.5, 0.4054], ["Ga", 0.5, 0.8333, 0.4054], ["Ga", 0.5, 0.3333, 0.4054], ["Ga", 0.6667, 0.6667, 0.4054], ["Ga", 0.8333, 1.0, 0.4054], ["Ga", 0.6667, 0.1667, 0.4054], ["Ga", 0.8333, 0.5, 0.4054], ["Ga", 0.0, 0.8333, 0.4054], ["Ga", 1.0, 0.3333, 0.4054], ["N", 0.0, 0.5, 0.3926], ["N", 0.1667, 0.8333, 0.3926], ["N", 0.0, 0.0, 0.3926], ["N", 0.1667, 0.3333, 0.3926], ["N", 0.3333, 0.6667, 0.3926], ["N", 0.3333, 0.1667, 0.3926], ["N", 0.5, 0.5, 0.3926], ["N", 0.6667, 0.8333, 0.3926], ["N", 0.5, 0.0, 0.3926], ["N", 0.6667, 0.3333, 0.3926], ["N", 0.8333, 0.6667, 0.3926], ["N", 0.8333, 0.1667, 0.3926], ["Ga", 0.0, 0.5, 0.3535], ["Ga", 0.1667, 0.8333, 0.3535], ["Ga", 0.0, 0.0, 0.3535], ["Ga", 0.1667, 0.3333, 0.3535], ["Ga", 0.3333, 0.6667, 0.3535], ["Ga", 0.3333, 0.1667, 0.3535], ["Ga", 0.5, 0.5, 0.3535], ["Ga", 0.6667, 0.8333, 0.3535], ["Ga", 0.5, 0.0, 0.3535], ["Ga", 0.6667, 0.3333, 0.3535], ["Ga", 0.8333, 0.6667, 0.3535], ["Ga", 0.8333, 0.1667, 0.3535], ["N", 0.1667, 0.6667, 0.3407], ["N", 0.3333, 1.0, 0.3407], ["N", 0.1667, 0.1667, 0.3407], ["N", 0.3333, 0.5, 0.3407], ["N", 0.5, 0.8333, 0.3407], ["N", 0.5, 0.3333, 0.3407], ["N", 0.6667, 0.6667, 0.3407], ["N", 0.8333, 1.0, 0.3407], ["N", 0.6667, 0.1667, 0.3407], ["N", 0.8333, 0.5, 0.3407], ["N", 0.0, 0.8333, 0.3407], ["N", 1.0, 0.3333, 0.3407], ["H", 0.3333, 1.0, 0.3203], ["H", 0.1667, 0.1667, 0.3203], ["H", 0.3333, 0.5, 0.3203], ["H", 0.5, 0.8333, 0.3203], ["H", 0.6667, 0.6667, 0.3203], ["H", 0.6667, 0.1667, 0.3203], ["H", 0.8333, 0.5, 0.3203], ["H", 0.0, 0.8333, 0.3203], ["H", 1.0, 0.3333, 0.3203], ["Ga", 0.9998, 0.4999, 0.0001], ["Ga", 0.1682, 0.831, 0.0024], ["Ga", 0.0036, 0.9993, 0.9995], ["Ga", 0.1706, 0.3335, 0.0016], ["Ga", 0.3306, 0.6621, 0.0036], ["Ga", 0.3379, 0.1714, 0.9993], ["Ga", 0.5026, 0.5051, 0.9987], ["Ga", 0.6668, 0.8417, 0.9998], ["Ga", 0.5149, 0.0084, 0.0028], ["Ga", 0.6685, 0.332, 0.9991], ["Ga", 0.8307, 0.6683, 0.9983], ["Ga", 0.8317, 0.1702, 0.9969], ["N", 0.1653, 0.6665, 0.014], ["N", 0.339, 0.0023, 0.0116], ["N", 0.1695, 0.1639, 0.0129], ["N", 0.3386, 0.5014, 0.0143], ["N", 0.4969, 0.8303, 0.0138], ["N", 0.5022, 0.3372, 0.0113], ["N", 0.6676, 0.6734, 0.0124], ["N", 0.8391, 0.0042, 0.0112], ["N", 0.6756, 0.1784, 0.0156], ["N", 0.8321, 0.5026, 0.0117], ["N", 0.0011, 0.8313, 0.0126], ["N", 0.005, 0.3363, 0.0131], ["Ga", 0.1656, 0.6658, 0.0528], ["Ga", 0.3345, 0.001, 0.0518], ["Ga", 0.1669, 0.1661, 0.0519], ["Ga", 0.3346, 0.4997, 0.0526], ["Ga", 0.5002, 0.8326, 0.0526], ["Ga", 0.5009, 0.3343, 0.0511], ["Ga", 0.6666, 0.6675, 0.0513], ["Ga", 0.8343, 0.0016, 0.051], ["Ga", 0.6695, 0.1695, 0.053], ["Ga", 0.8325, 0.5001, 0.0511], ["Ga", 0.9987, 0.8324, 0.0518], ["Ga", 1.0, 0.3333, 0.0516], ["N", 0.0, 0.5, 0.0648], ["N", 0.1667, 0.8333, 0.0648], ["N", 0.0, 0.0, 0.0648], ["N", 0.1667, 0.3333, 0.0648], ["N", 0.3333, 0.6667, 0.0648], ["N", 0.3333, 0.1667, 0.0648], ["N", 0.5, 0.5, 0.0648], ["N", 0.6667, 0.8333, 0.0648], ["N", 0.5, 0.0, 0.0648], ["N", 0.6667, 0.3333, 0.0648], ["N", 0.8333, 0.6667, 0.0648], ["N", 0.8333, 0.1667, 0.0648], ["Ga", 0.0, 0.5, 0.1039], ["Ga", 0.1667, 0.8333, 0.1039], ["Ga", 0.0, 0.0, 0.1039], ["Ga", 0.1667, 0.3333, 0.1039], ["Ga", 0.3333, 0.6667, 0.1039], ["Ga", 0.3333, 0.1667, 0.1039], ["Ga", 0.5, 0.5, 0.1039], ["Ga", 0.6667, 0.8333, 0.1039], ["Ga", 0.5, 0.0, 0.1039], ["Ga", 0.6667, 0.3333, 0.1039], ["Ga", 0.8333, 0.6667, 0.1039], ["Ga", 0.8333, 0.1667, 0.1039], ["N", 0.1667, 0.6667, 0.1167], ["N", 0.3333, 1.0, 0.1167], ["N", 0.1667, 0.1667, 0.1167], ["N", 0.3333, 0.5, 0.1167], ["N", 0.5, 0.8333, 0.1167], ["N", 0.5, 0.3333, 0.1167], ["N", 0.6667, 0.6667, 0.1167], ["N", 0.8333, 1.0, 0.1167], ["N", 0.6667, 0.1667, 0.1167], ["N", 0.8333, 0.5, 0.1167], ["N", 0.0, 0.8333, 0.1167], ["N", 1.0, 0.3333, 0.1167], ["Ga", 0.1667, 0.6667, 0.1559], ["Ga", 0.3333, 1.0, 0.1559], ["Ga", 0.1667, 0.1667, 0.1559], ["Ga", 0.3333, 0.5, 0.1559], ["Ga", 0.5, 0.8333, 0.1559], ["Ga", 0.5, 0.3333, 0.1559], ["Ga", 0.6667, 0.6667, 0.1559], ["Ga", 0.8333, 1.0, 0.1559], ["Ga", 0.6667, 0.1667, 0.1559], ["Ga", 0.8333, 0.5, 0.1559], ["Ga", 0.0, 0.8333, 0.1559], ["Ga", 1.0, 0.3333, 0.1559], ["N", 0.0, 0.5, 0.1687], ["N", 0.1667, 0.8333, 0.1687], ["N", 0.0, 0.0, 0.1687], ["N", 0.1667, 0.3333, 0.1687], ["N", 0.3333, 0.6667, 0.1687], ["N", 0.3333, 0.1667, 0.1687], ["N", 0.5, 0.5, 0.1687], ["N", 0.6667, 0.8333, 0.1687], ["N", 0.5, 0.0, 0.1687], ["N", 0.6667, 0.3333, 0.1687], ["N", 0.8333, 0.6667, 0.1687], ["N", 0.8333, 0.1667, 0.1687], ["Ga", 0.0, 0.5, 0.2078], ["Ga", 0.1667, 0.8333, 0.2078], ["Ga", 0.0, 0.0, 0.2078], ["Ga", 0.1667, 0.3333, 0.2078], ["Ga", 0.3333, 0.6667, 0.2078], ["Ga", 0.3333, 0.1667, 0.2078], ["Ga", 0.5, 0.5, 0.2078], ["Ga", 0.6667, 0.8333, 0.2078], ["Ga", 0.5, 0.0, 0.2078], ["Ga", 0.6667, 0.3333, 0.2078], ["Ga", 0.8333, 0.6667, 0.2078], ["Ga", 0.8333, 0.1667, 0.2078], ["N", 0.1667, 0.6667, 0.2206], ["N", 0.3333, 1.0, 0.2206], ["N", 0.1667, 0.1667, 0.2206], ["N", 0.3333, 0.5, 0.2206], ["N", 0.5, 0.8333, 0.2206], ["N", 0.5, 0.3333, 0.2206], ["N", 0.6667, 0.6667, 0.2206], ["N", 0.8333, 1.0, 0.2206], ["N", 0.6667, 0.1667, 0.2206], ["N", 0.8333, 0.5, 0.2206], ["N", 0.0, 0.8333, 0.2206], ["N", 1.0, 0.3333, 0.2206], ["H", 0.3333, 1.0, 0.241], ["H", 0.1667, 0.1667, 0.241], ["H", 0.3333, 0.5, 0.241], ["H", 0.5, 0.8333, 0.241], ["H", 0.6667, 0.6667, 0.241], ["H", 0.6667, 0.1667, 0.241], ["H", 0.8333, 0.5, 0.241], ["H", 0.0, 0.8333, 0.241], ["H", 1.0, 0.3333, 0.241], ["O", 0.8754, 0.2522, 0.8596], ["Ge", 0.6485, 0.4995, 0.6113], ["Ge", 0.1118, 0.5186, 0.6291], ["O", 0.9495, 0.9414, 0.6626], ["Ge", 0.6654, 0.0048, 0.6126], ["Ge", 0.6754, 0.2354, 0.9331], ["O", 0.3482, 0.9832, 0.6349], ["O", 0.4527, 0.1666, 0.7271], ["O", 0.1138, 0.2307, 0.6867], ["Ge", 0.1586, 0.9701, 0.9495], ["Si", 0.5931, 0.6658, 0.8304], ["O", 0.7856, 0.9096, 0.7595], ["O", 0.2797, 0.6195, 0.9669], ["O", 0.8159, 0.1469, 0.5999], ["O", 0.0583, 0.1978, 0.8944], ["O", 0.8443, 0.3564, 0.9231], ["O", 0.0769, 0.8309, 0.627], ["O", 0.1933, 0.4244, 0.6412], ["O", 0.5121, 0.7929, 0.8914], ["Ge", 0.2168, 0.4019, 0.6755], ["Ge", 0.5958, 0.941, 0.9469], ["O", 0.8014, 0.9713, 0.8811], ["Ge", 0.9341, 0.9044, 0.748], ["Ge", 0.0241, 0.9555, 0.6304], ["O", 0.8108, 0.6815, 0.9621], ["O", 0.2638, 0.6661, 0.8629], ["O", 0.4192, 0.2974, 0.6381], ["O", 0.9939, 0.7497, 0.8052], ["O", 0.0352, 0.1447, 0.842], ["O", 0.0243, 0.9827, 0.9628], ["Si", 0.5329, 0.1261, 0.8119], ["O", 0.4666, 0.9621, 0.8198], ["O", 0.5309, 0.1257, 0.7794], ["O", 0.2307, 0.2622, 0.8087], ["Ge", 0.3352, 0.6409, 0.8931], ["O", 0.2149, 0.0343, 0.6888], ["Ge", 0.2463, 0.8974, 0.696], ["O", 0.2999, 0.4721, 0.8795], ["O", 0.6458, 0.8175, 0.9591], ["O", 0.2271, 0.6967, 0.9126], ["Ge", 0.6159, 0.2625, 0.709], ["O", 0.2349, 0.6985, 0.6319], ["O", 0.9312, 0.4806, 0.8203], ["O", 0.7093, 0.7186, 0.9132], ["Ge", 0.2827, 0.1679, 0.83], ["O", 0.297, 0.2181, 0.8639], ["O", 0.2429, 0.3413, 0.9682], ["Ge", 0.3692, 0.8349, 0.7955], ["O", 0.664, 0.0725, 0.9233], ["O", 0.5823, 0.1964, 0.6463], ["O", 0.7599, 0.5153, 0.7821], ["O", 0.6531, 0.5388, 0.6452], ["O", 0.9847, 0.4864, 0.6539], ["O", 0.7041, 0.3372, 0.7392], ["O", 0.6486, 0.0278, 0.9772], ["Si", 0.2759, 0.5955, 0.8356], ["Ge", 0.0654, 0.053, 0.6881], ["O", 0.6735, 0.8061, 0.8118], ["Ge", 0.6703, 0.797, 0.8861], ["O", 0.6775, 0.166, 0.6923], ["O", 0.961, 0.2516, 0.8042], ["O", 0.0012, 0.5126, 0.9636], ["Ge", 0.4743, 0.1469, 0.618], ["Ge", 0.9301, 0.5808, 0.7934], ["O", 0.6293, 0.9756, 0.6469], ["O", 0.3212, 0.3046, 0.9173], ["O", 0.0472, 0.4814, 0.5972], ["Ge", 0.5601, 0.0573, 0.6672], ["O", 0.1617, 0.8161, 0.962], ["O", 0.4966, 0.3614, 0.773], ["O", 0.5341, 0.0461, 0.5974], ["Ge", 0.274, 0.4688, 0.9452], ["O", 0.899, 0.2362, 0.9629], ["Ge", 0.9297, 0.1335, 0.8694], ["O", 0.2513, 0.8365, 0.5906], ["Ge", 0.2364, 0.2985, 0.8862], ["Ge", 0.5418, 0.2495, 0.7571], ["O", 0.2542, 0.674, 0.81], ["Ge", 0.3725, 0.1847, 0.9259], ["Si", 0.1, 0.2746, 0.8203], ["O", 0.1874, 0.8202, 0.7278], ["O", 0.6693, 0.6979, 0.8592], ["Si", 0.1229, 0.8987, 0.7952], ["O", 0.2286, 0.014, 0.9173], ["O", 0.5004, 0.4936, 0.5971], ["O", 0.5189, 0.5287, 0.9615], ["O", 0.9564, 0.5494, 0.7103], ["O", 0.8057, 0.6245, 0.5979], ["O", 0.3968, 0.5942, 0.9243], ["O", 0.1539, 0.1293, 0.6366], ["Ge", 0.2767, 0.2569, 0.6162], ["O", 0.3964, 0.4604, 0.6791], ["O", 0.4893, 0.822, 0.7735], ["Si", 0.9647, 0.3769, 0.945], ["O", 0.0279, 0.5925, 0.7648], ["O", 0.1726, 0.993, 0.8222], ["O", 0.6908, 0.2154, 0.8217], ["O", 0.2522, 0.8847, 0.7826], ["O", 0.1833, 0.5182, 0.6934], ["O", 0.0665, 0.966, 0.7725], ["Si", 0.2252, 0.8355, 0.6225], ["Ge", 0.5135, 0.4179, 0.6648], ["O", 0.5994, 0.3842, 0.6897], ["O", 0.9522, 0.9593, 0.5996], ["O", 0.1619, 0.4297, 0.8328], ["O", 0.5952, 0.6284, 0.7679], ["O", 0.6237, 0.3277, 0.6], ["O", 0.5356, 0.2292, 0.9141], ["O", 0.341, 0.158, 0.5963], ["O", 0.4509, 0.2009, 0.8238], ["O", 0.1411, 0.7543, 0.6755], ["O", 0.8994, 0.7354, 0.7397], ["Ge", 0.6345, 0.7971, 0.7775], ["O", 0.1097, 0.412, 0.93], ["Ge", 0.2579, 0.7379, 0.9455], ["Ge", 0.0195, 0.6764, 0.7357], ["Ge", 0.8675, 0.303, 0.8261], ["O", 0.2093, 0.329, 0.5955], ["O", 0.4192, 0.8896, 0.9515], ["O", 0.3228, 0.1269, 0.9614], ["Si", 0.613, 0.5125, 0.7849], ["Ge", 0.6657, 0.6708, 0.9464], ["O", 0.6306, 0.2727, 0.9641], ["Ge", 0.0669, 0.5765, 0.6833], ["O", 0.4192, 0.9464, 0.6879], ["O", 0.6281, 0.8478, 0.5979], ["O", 0.4324, 0.6219, 0.8329], ["O", 0.5959, 0.535, 0.8164], ["O", 0.9804, 0.0062, 0.7191]]}, "definitions": "The barrier for holes is the channel's valence edge less the insulator's, and that for electrons is the insulator's conduction edge less the channel's. By our own rule, the glass's valence edge passes over one filled level for every 20 anions, which in oxides usually puts it 0.2 to 0.7 eV under the highest, and with nitrogen can put it further. Its conduction edge passes over up to as many empty levels that are spread over fewer than ten atoms.", "run_times": ["r²SCAN and HSE06 on the channel's crystal (4 atoms): 11 s on 16 vCPUs (Intel Xeon).", "melt, quench and vibrations of the glass with PET-MAD, 6 runs (120 atoms): 2,340 to 3,196 s each on 4 vCPUs (AMD EPYC).", "r²SCAN relaxation of the glass in the DFT code, 6 runs (120 atoms): 107 to 389 s each on 16 vCPUs (AMD EPYC, Intel Xeon).", "levels of the glass in the DFT code, once with HSE06 and twice with dielectric-dependent PBE0, 6 runs (120 atoms): 426 to 855 s each on 16 vCPUs (AMD EPYC, Intel Xeon).", "melt and quench of the insulator on the channel with PET-MAD, 10 runs (297 atoms): 1,102 to 2,751 s each on 16 vCPUs (AMD EPYC).", "r²SCAN relaxation of the stack in the DFT code, 10 runs (387 atoms): 268 to 694 s each on 16 vCPUs (AMD EPYC, Intel Xeon)."]}